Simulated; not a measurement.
{"formula": "YBiO4", "space_group": "P2/c", "property": "point defect", "of": {"defect": "W on Bi's site"}, "method": {"name": "HSE06 supercell at one k-point, with the atoms held where r²SCAN left them after a search in PBEsol, and corrected for its size", "program": "VASP 6.6.1, with our DFT code for the band gap and the permittivities, and pydefect 0.10.1 for the correction"}, "notes": ["Charges from +1 to −1 were calculated, in a supercell of 72 atoms whose images lie 9.6 Å apart. There, at one mean-value k-point, away from Γ, VASP relaxed eleven defect structures with PBEsol, and then, with r²SCAN, the best at each charge that the defect held. A relaxation stops, often at its first step in the second functional, once it is predicted to gain under 4 meV more in the first or 8 meV in the second, and that gain is counted. One that runs out of steps may have up to 50 meV left. The size correction (after Kumagai and Oba) uses a static permittivity of 18 to 32 by axis.", "Only the nearest neighbours are listed, so longer bonds may be left out.", "A shallow level's depth isn't the hybrid's own, since the model takes its mass and permittivity from the study in r²SCAN.", "Spin–orbit coupling is left out, though it is strong in the 5d shell of W, so any level or spin that involves that shell is less sure.", "The remaining notes are on the crystal's structure and ground state.", "The gap in r²SCAN is typically 20 to 30% too narrow, by our tests."], "caution": "Some of these results are doubtful; see the notes after them.", "structure": {"cell": {"a": 5.251, "b": 5.509, "c": 5.469, "beta": 94.39}, "sites": [["Y", "2e", 0, 0.2341, 0.25], ["Bi", "2f", 0.5, 0.7147, 0.25], ["O", "4g", 0.2442, 0.0593, 0.5709], ["O", "4g", 0.2529, 0.4508, 0.9779]], "relaxed_in": "r²SCAN", "starting_structure": "a calculated one, made by putting other elements into a structure from the Materials Project or the Crystallography Open Database and relaxing it with the learned potential PET-OMat"}, "values": {"host_band_gap_eV": 2.16, "stable_charges": [1, 0], "further_charges_may_be_stable": true, "transition_levels": [{"charges": "+1/0", "above_valence_band_eV": 2.15, "below_conduction_band_eV": 0.01, "kind": "shallow donor"}]}, "ground_state": {"method": "r²SCAN", "program": "our DFT code", "energy_above_hull_meV_per_atom": 0, "magnetic_order": "none"}, "notes_on_the_results": {"notes": ["VASP then ran HSE06 on two of the defect's structures and on the perfect cell, with the atoms held. Those are the states that were stable in r²SCAN or might become so, with any other spin that lay lowest in PBEsol but that neither of the two could hold, and the hybrid hasn't tested any other charge. The valence-band top is the perfect cell's highest level, moved by r²SCAN's step from its k-point to the true top, and the gap of 2.2 eV is HSE06's by our DFT code. These values leave out spin–orbit coupling, which widens the ground state's gap by 0.03 eV.", "As the Fermi level rises through the gap, the defect's charge goes from +1 to 0. (+1/0) is shallow: no deeper state of its electron was found, and a hydrogen-like model with a calculated band mass of 0.4 free-electron masses binds it by roughly 0.011 eV. No negative state was found to be stable in the gap.", "Counting from the valence-band top, the study from r²SCAN's energies, in the same gap, has (+1/0) shallow, about 0.011 eV from the conduction-band bottom by a hydrogen-like model.", "At a charge of +1, it has 6 O at 1.81 to 2.31 Å, where Bi had 6 O at 2.03 to 2.39 Å.", "In HSE06 some of the charge is in a band at a charge of 0, so that state is left out.", "Where W has a partly filled d or f shell, its levels are less sure, since its structures and spins come from semilocal functionals, and a hybrid too can misplace such a shell. At a charge of −1 the extra electrons spread widely from each of the search's usual starting structures that settled in PBEsol, whose conduction band lies too low. So four distorted starting structures were relaxed again at a k-point where that band lies 0.30 eV higher. None gave a settled structure with those electrons localised in the gap. A DX centre isn't ruled out.", "These further numbers aren't settled. A state at a charge of 0 isn't counted, since some of the charge is in a band. If it is counted, then by HSE06's own states, at +1 and 0, (+1/0) lies 0.43 eV inside the conduction band. The energy of so spread an electron depends on the cell. At its one k-point, the perfect crystal's lowest empty level lies 0.59 eV above the conduction-band bottom, and the electron gains up to 0.14 eV by exchange with itself."], "on_the_method": {"known_error": "Twenty donors' levels were 0.13 eV from measured ones on average, but the eight deeper than 0.1 eV were 0.3 off and the worst 1.2."}}, "run_times": {"this_property": ["Our DFT code, r²SCAN single point (12 atoms, 60 k-points): 5 s on 4 vCPUs (Intel Xeon 6975P-C).", "Our DFT code, HSE06 single point with band energies (12 atoms, 90 k-points, bands at 1 k-point): 70 s on 16 vCPUs (AMD EPYC).", "Our DFT code, r²SCAN single point with band energies (12 atoms, 126 k-points, bands at 4 k-points): 10 s on 4 vCPUs (AMD EPYC).", "Our DFT code, r²SCAN DFPT Γ-point phonons, permittivity and Born charges with their ground state (12 atoms, 150 k-points, further k-points of its own for the field's response): 2.1 min on 16 vCPUs (AMD EPYC).", "pydefect, finite-size charge corrections, 17 runs: 2 to 5 s each on 4 vCPUs, summing to 44 s.", "Its runs, timed or not, include those on the perfect crystal, and the semilocal search for the defect's structures."]}}